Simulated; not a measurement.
{"formula": "HfMo2O8", "space_group": "C2/c", "property": "point defect", "of": {"defect": "Hf on Mo's site"}, "method": {"name": "r²SCAN supercell at one k-point, searched from several starting structures in PBEsol, corrected for its size, and set against HSE06's band edges", "program": "VASP 6.6.1, with our DFT code for the band edges and the permittivity, and pydefect 0.10.1 for the correction", "known_error": "This sort of defect wasn't checked systematically, but donors' levels deeper than 0.1 eV were 0.4 eV from measured ones on average, and anion vacancies' 0.6 eV; formation energies were 0.5 eV off for Schottky and Frenkel pairs, nearly all in halides, and a like calculation of neutral oxygen vacancies was 0.8 eV off."}, "notes": ["Charges from +4 to −2 were calculated, in a supercell of 88 atoms whose images lie 10.8 Å apart. There, at one mean-value k-point, away from Γ, VASP relaxed 19 defect structures with PBEsol, and then, with r²SCAN, the best at each charge that the defect held. A relaxation stops, often at its first step in the second functional, once it is predicted to gain under 4 meV more in the first or 8 meV in the second, and that gain is counted. One that runs out of steps may have up to 50 meV left. The size correction (after Kumagai and Oba) uses a static permittivity of 10.8 to 15.3 by axis.", "This Hf has no valence electron left to give once the defect's charge is −2, so at 0 the further holes are on the host's atoms, some of which may have formed a new bond. Only the nearest neighbours are listed, so longer bonds may be left out.", "The remaining notes are on the crystal's structure and ground state.", "In a wide-gap oxide of Ti, V, Nb, Ta, Mo or W, the gap in r²SCAN is typically 0 to 15% below the measured edge of absorption, by our tests."], "caution": "Some of these results are doubtful; see the notes after them.", "values": {"stable_charges": null, "transition_levels": null}, "structure": {"cell": {"a": 11.453, "b": 7.882, "c": 7.444, "beta": 122.28}, "sites": [["Hf", "4e", 0, 0.0192, 0.25], ["Mo", "8f", 0.2179, 0.278, 0.7577], ["O", "8f", 0.0931, 0.1127, 0.58], ["O", "8f", 0.1333, 0.4629, 0.6639], ["O", "8f", 0.1451, 0.2034, 0.2873], ["O", "8f", 0.1534, 0.1644, 0.9381]], "relaxed_in": "r²SCAN", "starting_structure": "a calculated one from the Materials Project"}, "ground_state": {"method": "r²SCAN", "program": "our DFT code", "energy_above_hull_meV_per_atom": 0, "magnetic_order": "none"}, "notes_on_the_results": {"notes": ["The band edges are HSE06's, by our DFT code, 4.4 eV apart. Aligned by the mean electrostatic potential, HSE06's valence-band top lies 0.68 eV below r²SCAN's, and its conduction-band bottom 0.38 eV above r²SCAN's, whose gap is 3.31 eV with the supercell's settings. These values leave out spin–orbit coupling, which hardly changes the ground state's gap. Unless it is said below, a deep level stays put while those edges move, so its depth changes by that edge's shift.", "The defect's levels aren't settled, since at a charge of +4 the whole cell rearranged. Started from the same rearrangement, the perfect supercell gains nothing that matters in PBEsol, so the rearrangement is the defect's own, and reaches too far for this cell.", "The study goes on without counting those runs of the defect, so none of the numbers below is settled. That leaves no calculated state at a charge of +4, though one there may be stable. It may lie far lower, so any formation energy below may be far too high, and any charge beyond those that were calculated is a guess. As the Fermi level rises through the gap, the defect's charge goes from +3 to +1, then 0, then −2. (+3/+1) lies 0.65 eV above the valence-band top and 3.73 eV below the conduction-band bottom. It takes more than one electron at once, but there the charge +2 lies 0.04 eV higher, so near that a negative U isn't shown. (+1/0) lies 1.65 eV above the valence-band top and 2.73 eV below the conduction-band bottom. (0/−2) lies 2.34 eV above the valence-band top and 2.04 eV below the conduction-band bottom. It takes more than one electron at once, but there the charge −1 lies 0.03 eV higher, so near that a negative U isn't shown.", "At a charge of −2, it has 5 O at 1.90 to 2.19 Å, where Mo had 5 O at 1.68 to 2.05 Å. At a charge of 0, it has 6 O at 1.97 to 2.15 Å, where Mo had 5 O at 1.68 to 2.05 Å, and lies 0.5 Å off the site, and one O atom has moved 1.0 Å off its site. At a charge of +1, with one unpaired electron and 89% of the atoms' spin on two O, it has 6 O at 1.94 to 2.20 Å, where Mo had 5 O at 1.68 to 2.05 Å, and lies 0.8 Å off the site, and one O atom has moved 1.0 Å off its site. At a charge of +3, with one unpaired electron and 75% of the atoms' spin on two O, it has 6 O at 2.01 to 2.25 Å, where Mo had 5 O at 1.68 to 2.05 Å, and lies 0.8 Å off the site, and 3 O atoms have moved 0.9 to 1.0 Å off their sites.", "Formation energy, not settled: 3.47 eV with the Fermi level in mid-gap (0.52 eV at the valence-band top and −0.61 eV at the conduction-band bottom), under the conditions of growth that favour the defect most, with chemical potentials, counted from the elements at 0 K, of −9.21 eV for Hf and −5.01 eV for Mo, in equilibrium with O₂ gas at 1000 K and 1 bar and solid HfO₂ from the Materials Project. Under the conditions that favour it least, it costs 0.42 eV more. Where the energy is below zero, the defect would form until it had moved the Fermi level.", "At a charge of −2 the defect can capture a hole from the valence-band top, which frees 2.30 eV. Its luminescence isn't settled, since its levels aren't, so these numbers are only for information. The atoms then move, by 6.1 amu^½ Å in mass-weighted distance, and give 0.92 eV to phonons, so the emission peaks at 1.38 eV. Of that relaxation, 0.26 eV is the correction for the cell's size, mostly for the ions' polarisation beyond it. The motion and its forces are only those within the cell. By the forces that set off that motion, the phonons' mean energy is 38 meV, and so the Huang–Rhys factor is 24. That makes the band 0.44 eV wide at half its height in the cold, and 0.56 eV at 300 K. The two states' parabolas cross 0.52 eV up, which is the classical barrier to capture without light. Any error in HSE06's gap passes into these energies. This capture is at the level (−1/−2), 2.30 eV above the valence-band top and 2.07 eV below the conduction-band bottom. That isn't among the levels above, since the state at a charge of −1 misses being stable by 0.03 eV where it comes nearest. In that state, with one unpaired electron and 89% of the atoms' spin on two O, it has 5 O at 1.91 to 2.17 Å, where Mo had 5 O at 1.68 to 2.05 Å, and lies 0.3 Å off the site.", "At a charge of +4 at least one starting structure didn't settle, or rearranged the whole cell, and is left out. Where Hf has a partly filled d or f shell, its levels are less sure, since r²SCAN misplaces such a shell.", "These further numbers aren't settled. A state at a charge of +4 isn't counted, since the whole cell rearranged. If it is counted, then by r²SCAN's own states, at +4, +3, +2, +1, 0, −1 and −2, (+4/+3) lies 0.34 eV above the valence-band top.", "Another form of this crystal is 3 meV per atom lower, so this one may be unstable to a distortion that this supercell can't hold."]}, "run_times": {"this_property": ["Our DFT code, r²SCAN single point (22 atoms, 36 k-points): 14 s on 4 vCPUs (AMD EPYC).", "Our DFT code, HSE06 single point with band energies (22 atoms, 3×3×3 k-mesh, bands at 3 k-points): 88 s on 16 vCPUs (AMD EPYC).", "Our DFT code, r²SCAN single point with band energies (22 atoms, 75 k-points, bands at 4 k-points): 17 s on 4 vCPUs (AMD EPYC).", "Our DFT code, r²SCAN DFPT Γ-point phonons, permittivity and Born charges with their ground state (22 atoms, 36 k-points, further k-points of its own for the field's response): 57 s on 16 vCPUs (AMD EPYC).", "pydefect, finite-size charge corrections, 23 runs: 2 to 7 s each on 4 vCPUs (AMD EPYC), summing to 96 s.", "Its runs, timed or not, include those on the perfect crystal, and any on an element, but not those behind its hull of competing phases."]}}